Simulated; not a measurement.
{"property": "XPS core-level shifts at a defect", "host": "germanium", "formula": "Ge", "space_group": "Fd-3m", "defect": "P on a site of Ge next to P on a site of Ge", "symbol": "P_Ge–P_Ge(0)", "charge": 0, "series": ["Core-level shifts of P in germanium", "Core-level shifts of the host's atoms around a guest on a site of Ge next to P on a site of Ge in germanium"], "method": "Every value is calculated by DFT, and not measured, in the plane-wave PAW program VASP 6.6.1. The cell has 216 sites, on the measured lattice (at 298 K, doi:10.1107/S0021889875010965), with one mean-value k-point, a cutoff of 410 eV, a finer grid for the density than usual and the PAW files Ge_GW and P_GW. The Ge that gets a hole has Ge_d_GW instead, whose d shell is in the valence, both with the hole and without, but not in the relaxation or the table of atoms. The start is the lowest state of this charge in an earlier search of many sites, shapes and spins, in r²SCAN and HSE06. Its relaxation is in the meta-GGA r²SCAN, as a closed shell. That state's bonds, charges and core levels are used to choose at most three atoms, within 5.5 Å of the defect. On that structure, r²SCAN, the screened hybrid HSE06 and the GGA PBEsol give each one's binding energy as the difference of two total energies (ΔSCF), without and with a whole core hole. Its electron leaves the cell, the valence electrons relax, and the atoms and the other core electrons are held. The hole has no spin, and there is no spin–orbit coupling. Such an energy holds a constant of the PAW file, so only its shift is given, from a reference in the same supercell. Our own code aligns each cell with the perfect one by its far atoms' core levels, and takes out the potential of a charged defect's images, as Kumagai and Oba's point charges (Phys. Rev. B 89, 195205) in the crystal's calculated static permittivity. Bader charges are from critic2, with the smooth valence density summed in the whole density's basins, so they can differ from all-electron ones. The warm-ups start from neutral atoms' density, which in a charged cell draws a harmless warning from VASP's mixer (BRMIX).", "definitions": "A positive shift is to a higher binding energy. It's that between two peaks of one sample, with one Fermi level, in the limit of few defects. A defect that moves the Fermi level also moves all the peaks together, which isn't counted. A charged defect's own potential is counted, with no screening by free carriers or by a nearby defect of the other sign. The initial-state part is from the Kohn–Sham core level in the ground state, and the screening part is the rest, which is negative where the electrons screen the hole better than at the reference. The final state is the one that an SCF with a closed shell reached, and there are no satellites, widths or intensities. Few atoms lie beside a dilute defect, so a shift doesn't show that its peak could be seen. A small v is a vacancy.", "lab_check": "This method missed its lab check, whose mark was a mean miss of 25%. On 36 shifts of a host's atom with one or two known bonds changed, r²SCAN's mean miss was 0.63 eV, or 56% of the measured shifts' mean size (59% in HSE06 and 52% in PBEsol). Of the 34 that were measured at 0.3 eV or more, it gave 33 the right sign and 1 almost no shift, but it gave the smaller shift of Si–H in silicon the wrong sign. All are lines of O, C, Si, Ge or As, so no metal's line was checked, and none was measured at a lone defect in a bulk crystal. They are of the same bond at a surface, at an interface or in a film, where its strain, screening and charge differ. Our shift was too large in 13 of the 14 where our defect was charged (mostly O–H), and too small in 15 of the 22 where it was neutral. On 6 shifts between two forms of a guest, mostly in heavily doped or implanted samples, r²SCAN's mean miss was 2.55 eV (89%), with every sign right. Most of that miss is from two shifts in SiO₂ between forms of opposite charge, which it made about 2.5 times too large.", "known_error": "In our tests in r²SCAN, a cell about twice as large moved 35 shifts at 16 charged defects by a mean 0.02 eV (1.5% of their mean size) and at most 0.08, and 12 shifts at 6 neutral ones by a mean 0.04 eV (6%) and at most 0.15, at a deep defect in silicon. A cutoff of 600 eV with harder PAW files for the light elements moved 20 shifts by a mean 0.01 eV (0.7%). Like atoms' core levels in the perfect cells differ by up to 0.04 eV, and mostly by under 0.01, so a shift of under 0.1 eV means little. Searching 61 defects again, with three times the random moves, found a lower state at 7 of their 183 stable charges (4%).", "notes": ["With one k-point, atoms that should be alike beside a deep defect in silicon can differ in their places and shifts, and the most shifted of them is the one given. This host's narrow gap probably gives it the same error.", "In our tests on a few gas molecules, the frozen core of this PAW file for P made P 2p shifts about 8% larger than all-electron ΔSCF's in PySCF."], "lines": [{"line": "P 2p", "atom": "P1", "which": "the defect's own P", "neighbours_in_r²SCAN": "3 Ge at 2.33 to 2.35 Å and 1 P at 2.91 Å", "Bader_charge_in_r²SCAN_e": -0.55, "against": "the line of P_Ge(+1) in the same crystal", "note": "With the hole the far atoms feel only part of the charge that they do of a hole in the perfect crystal (65% in PBEsol). So some charge may have fallen towards that hole, or another final state may lie close by, and this shift is less sure. With the hole in the reference the lowest empty level lies only 0.19 eV in PBEsol above the highest filled one, at this k-point. So some charge may have fallen towards that hole, or another final state may lie close by, and this shift is less sure.", "shift_eV": {"r²SCAN": -1.36, "HSE06": -1.41, "PBEsol": -1.15}, "agreement_between_methods": "The three methods agree on the sign. They span 0.26 eV, or 20% of their mean size.", "parts_in_r²SCAN_eV": {"initial_state": -1.36, "screening": 0.0}, "alignment_and_images_included_in_r²SCAN_eV": -0.14, "reference_sites_in_r²SCAN": [{"neighbours": "4 Ge at 2.42 Å", "Bader_charge_e": -0.59}]}, {"line": "Ge 2p", "atom": "Ge3", "which": "the Ge whose bonds the defect changes most, or one of several such, which is on or near a site of its own, 2.3 Å from the nearest part of the defect", "neighbours_in_r²SCAN": "1 P at 2.33 Å and 3 Ge at 2.42 to 2.47 Å", "Bader_charge_in_r²SCAN_e": 0.18, "against": "the line of Ge in the perfect crystal", "shift_eV": {"r²SCAN": 0.17, "HSE06": 0.16, "PBEsol": 0.17}, "agreement_between_methods": "The three methods agree on the sign. They span 0.01 eV, or 6% of their mean size.", "parts_in_r²SCAN_eV": {"initial_state": 0.15, "screening": 0.02}, "alignment_and_images_included_in_r²SCAN_eV": 0.01, "reference_sites_in_r²SCAN": [{"neighbours": "4 Ge at 2.45 Å", "Bader_charge_e": 0.0}]}], "structure_in_r²SCAN": {"shape": "One P lies on a 4-fold site of Ge, with 3 Ge at 2.33 to 2.35 Å and 1 P at 2.91 Å. One P lies on a 4-fold site of Ge, with 3 Ge at 2.33 to 2.35 Å and 1 P at 2.91 Å. Those two atoms are 2.91 Å apart.", "largest_force_eV_per_Å": 0.03, "triplet_above_the_closed_shell_at_this_structure_and_k_point_eV": 0.42, "nearest_and_most_shifted_atoms": {"columns": "atom, x, y and z (Å from the defect's middle), Bader charge (e), and initial-state shift (eV; Ge 2p and P 2p) from its own site in the perfect crystal, or for one of the defect's own atoms from its reference. The initial-state shifts of Ge are rough here, with the d shell frozen, which has moved them by up to 0.6 eV, or more than their size", "rows": ["P1 0.825 -0.871 -0.825 -0.55 -1.36", "P2 -0.824 0.871 0.825 -0.55 -1.36", "Ge3 -0.576 -2.168 -2.164 +0.18 +0.15", "Ge4 0.576 2.168 2.164 +0.18 +0.15", "Ge5 2.164 -2.168 0.576 +0.18 +0.15", "Ge6 -2.164 2.168 -0.576 +0.18 +0.15", "Ge7 -2.139 -0.572 2.139 +0.17 +0.20", "Ge8 2.139 0.572 -2.139 +0.17 +0.20", "Ge9 -3.592 3.600 0.750 +0.01 -0.09", "Ge10 3.592 -3.600 -0.750 +0.01 -0.09", "Ge11 -0.749 3.601 3.593 +0.01 -0.09", "Ge12 0.749 -3.601 -3.593 +0.01 -0.09", "Ge13 -3.578 0.750 3.579 +0.01 -0.04", "Ge14 3.579 -0.751 -3.579 +0.01 -0.04", "Ge15 2.068 3.497 0.710 +0.00 +0.07", "Ge16 -2.068 -3.497 -0.710 +0.00 +0.07", "Ge17 -2.061 -0.706 -3.487 +0.00 +0.10", "Ge18 -3.487 0.706 -2.062 +0.00 +0.10"]}, "references": {"P_Ge(+1)": "One P lies on a 4-fold site of Ge, with 4 Ge at 2.42 Å."}, "primitive_cell_Å": ["0.0000 2.8289 -2.8289", "-2.8285 -2.8288 0.0000", "0.0000 2.8289 2.8289"], "supercell_matrix": [[3, 6, 3], [3, 0, 3], [3, 0, -3]], "nearest_image_Å": 17}, "run_times": ["r²SCAN relaxation in VASP, with core levels and a triplet's single point, 2 runs (216 atoms): 1,242 to 2,166 s each on 16 vCPUs (AMD EPYC).", "r²SCAN relaxation of the perfect cell in VASP, with core levels (216 atoms): 403 s on 16 vCPUs (AMD EPYC).", "r²SCAN single point in VASP, and its Bader charges in critic2, 3 runs (216 atoms): 864 to 1,223 s each on 16 vCPUs (AMD EPYC).", "r²SCAN single points without a core hole and with each, in VASP, from a semilocal warm-up, 4 runs (216 atoms): 540 to 1,184 s each on 16 vCPUs (AMD EPYC).", "HSE06 single point without a core hole, in VASP, from a semilocal warm-up, 5 runs (216 atoms): 1,335 to 2,871 s each on 16 vCPUs (AMD EPYC, Intel Xeon).", "HSE06 single point with a core hole, in VASP, from a semilocal warm-up, 4 runs (216 atoms): 1,588 to 2,212 s each on 16 vCPUs (AMD EPYC, Intel Xeon).", "PBEsol single points without a core hole and with each, in VASP, from a semilocal warm-up, 4 runs (216 atoms): 379 to 576 s each on 16 vCPUs (AMD EPYC).", "PBEsol single point without a core hole, in VASP, from a semilocal warm-up (216 atoms): 180 s on 16 vCPUs (AMD EPYC)."]}